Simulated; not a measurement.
{"formula": "KInP2S7", "space_group": "C2", "property": "Seebeck coefficient against doping and temperature", "of": {"carriers": "holes"}, "method": {"name": "Boltzmann equation at a constant relaxation time, on HSE06's bands with spin–orbit coupling, as our own script fitted them to its levels and r²SCAN's", "program": "The DFT code and BoltzTraP2 26.3.1", "known_error": "In our only tests with gaps over 1 eV in r²SCAN, on three oxides and TiCoSb, whose gaps reach 2.2 eV, it fell short of all 14 measured coefficients, typically by a third."}, "notes": ["BoltzTraP2 interpolated the bands from 177 k-points that symmetry leaves distinct, and misses further points near the edges by about 1 meV.", "Each mass is that of one parabolic band with as many holes and the same conductivity or Seebeck coefficient.", "The values without an axis are for grains of all orientations side by side. In so low a symmetry the axes are the conductivity's principal ones, which are found anew at each doping and temperature.", "While one sign of carrier conducts, the coefficient depends on how the relaxation time changes with energy, and not on its length. The second set of values has scattering in proportion to the density of states, which in doped crystals missed measurements by more, nearly always falling short, and sometimes had the wrong sign.", "The highest power factor is sought among the dopings of 10¹⁷ to 10²¹ per cm³ that give the coefficient the carriers' own sign, and leave the Fermi level within 0.5 eV of the gap.", "Doping only moves the Fermi level in the static crystal's bands, which is crude at 10²¹ per cm³. Phonon drag and polarons are left out, and whether the crystal can be so doped or so heated isn't calculated.", "The remaining notes are on the crystal's structure and ground state.", "The gap in r²SCAN is typically 20 to 30% too narrow, by our tests."], "structure": {"cell": {"a": 8.796, "b": 10.097, "c": 6.415, "beta": 98.08}, "sites": [["K", "2a", 0, 0, 0], ["In", "2b", 0, 0.5846, 0.5], ["P", "4c", 0.2003, 0.2471, 0.586], ["S", "2b", 0, 0.1257, 0.5], ["S", "4c", 0.1493, 0.4095, 0.748], ["S", "4c", 0.1726, 0.6248, 0.2072], ["S", "4c", 0.197, 0.772, 0.6721]], "relaxed_in": "r²SCAN", "starting_structure": "a measured one from the Crystallography Open Database"}, "values": {"net_doping_per_cm3": [1e+18, 1e+19, 1e+20, 1e+21], "seebeck_coefficient_microvolt_per_K": {"300 K": [640, 441, 245, 67], "600 K": [705, 506, 308, 116], "900 K": [744, 545, 347, 152]}, "seebeck_coefficient_with_scattering_by_density_of_states_microvolt_per_K": {"300 K": [595, 398, 209, 43], "600 K": [670, 471, 274, 79], "900 K": [708, 509, 311, 113]}, "seebeck_coefficient_by_axis_microvolt_per_K": {"best conducting": {"300 K": [640, 442, 245, 59], "600 K": [696, 497, 299, 101], "900 K": [729, 531, 332, 134]}, "second": {"300 K": [635, 436, 241, 77], "600 K": [713, 515, 318, 134], "900 K": [759, 560, 363, 171]}, "third": {"300 K": [652, 454, 262, 100], "600 K": [741, 543, 346, 157], "900 K": [783, 585, 387, 192]}}, "conductivity_over_relaxation_time_1e18_per_ohm_m_s": {"300 K": [0.017, 0.17, 1.7, 13], "600 K": [0.013, 0.13, 1.3, 10], "900 K": [0.0096, 0.095, 0.94, 7.8]}, "conductivity_over_relaxation_time_by_axis_1e18_per_ohm_m_s": {"best conducting": {"300 K": [0.035, 0.35, 3.4, 26], "600 K": [0.025, 0.25, 2.5, 19], "900 K": [0.017, 0.17, 1.7, 14]}, "second": {"300 K": [0.013, 0.13, 1.3, 9.8], "600 K": [0.01, 0.1, 0.99, 8.4], "900 K": [0.0078, 0.078, 0.77, 6.7]}, "third": {"300 K": [0.0042, 0.042, 0.41, 3.9], "600 K": [0.0039, 0.039, 0.38, 3.7], "900 K": [0.0034, 0.034, 0.34, 3.1]}}, "fermi_level_below_the_valence_band_top_eV": {"300 K": [-0.13, -0.07, -0.01, 0.1], "600 K": [-0.32, -0.2, -0.08, 0.07], "900 K": [-0.53, -0.35, -0.17, 0.03]}, "conductivity_mass_in_electron_masses": {"300 K": [1.6, 1.6, 1.7, 2.1], "600 K": [2.2, 2.2, 2.2, 2.7], "900 K": [2.9, 3.0, 3.0, 3.6]}, "seebeck_mass_in_electron_masses": {"300 K": [3.1, 3.1, 3.0, 2.3], "600 K": [2.6, 2.6, 2.5, 2.2], "900 K": [2.3, 2.3, 2.3, 2.1]}, "highest_power_factor_over_relaxation_time_1e10_W_per_m_K2_s": {"300 K": 12, "600 K": 17, "900 K": 19}, "doping_at_that_power_factor_per_cm3": {"300 K": 2e+20, "600 K": 4e+20, "900 K": 6e+20}, "seebeck_coefficient_at_that_power_factor_microvolt_per_K": {"300 K": 173, "600 K": 185, "900 K": 190}, "gap_of_these_bands_eV": 3.18}, "ground_state": {"method": "r²SCAN", "program": "dft", "energy_above_hull_meV_per_atom": 0, "magnetic_order": "none"}, "notes_on_the_results": {"notes": ["The bands are r²SCAN's, corrected by a fit to HSE06's own levels at 57 k-points. Near the edges the fit misses a point that is left out of it by about 3 meV, on average.", "The bands have a gap of 3.18 eV, against a gap of 2.52 eV in r²SCAN with spin–orbit coupling.", "Within 0.3 eV of their top, the valence bands have maxima at a point near k = (0.3, 0, 0.47) (2 valleys), at Γ (one valley, 0.20 eV lower) and at a point near k = (0.32, 0.25, 0.12) (4 valleys, 0.26 eV lower). Here k is in the reciprocal axes of the conventional cell. Valleys with a barrier of under 15 meV between them count as one."]}, "run_times": {"this_property": ["r²SCAN+SOC single point with band energies, 5 runs (11 atoms, 36 k-points): from 9 s (bands at 9 k-points) to 38 s (bands at 111 k-points) on 16 vCPUs (AMD EPYC), summing to 1.7 min.", "Gaussian-process model of a hybrid's correction to the bands, 3 runs: 1 to 3 s each on 4 vCPUs (AMD EPYC), summing to 6 s.", "HSE06+SOC single point with band energies, 2 runs (11 atoms, 16 k-points, light settings): 2.2 min (bands at 20 k-points) and 2.5 min (bands at 28 k-points) on 16 vCPUs (AMD EPYC).", "BoltzTraP2, band interpolation and Boltzmann transport (11 atoms, 22 bands, 177 irreducible k-points): 9 s on 4 vCPUs (AMD EPYC).", "BoltzTraP2, band interpolation and search for valleys (11 atoms, 22 bands, 177 irreducible k-points): 4 s on 4 vCPUs (AMD EPYC).", "Together these used 1.7 vCPU-hours."]}}